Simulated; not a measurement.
{"formula": "Eu2O2S", "space_group": "P-3m1", "property": "orbital make-up of the electronic states", "method": {"name": "r²SCAN, with Löwdin's projections of the states", "program": "our DFT code", "known_error": "In our tests on 61 crystals, our DFT code and VASP agreed within 0.05 eV on a centre and 1 point on a share nine times in ten, but another choice of orbitals often changes a share by 10 to 60% of itself, and typically moves a centre by 0.1 eV, or by 0.3 for an early metal's d and 0.7 for a metal's p."}, "notes": ["Our DFT code projects the states on free atoms' orbitals, made orthogonal by Löwdin's method, and our own script averages over energy, so counts and shares are approximate.", "A shell's centre is the mean energy of the middle 80% of its filled states, over all its element's atoms, and its marks are the means around their 10% and 90% points. Its count includes its share of the bonds, so a formally empty shell has one too.", "What a shell has below the lowest energy that is counted, as in the 2s bands of N, O and F, is left out, so its count can be short.", "Energies are from the Fermi level, and states are counted down to −12 eV. A shell may have gaps between its marks, so its centre is a mean and needn't be a level. Weight in a distant band can pull a mark far out, and the centre too.", "Densities of states are of both spins, and are converged to about 5%, except beside narrow peaks and in dips. Those at the Fermi level are averaged over about 0.1 eV, so beside a steep edge they take in its tail.", "The rest of the states lies in shells that aren't named, such as most elements' outer s, or in no orbital, as between the atoms. Most metals' empty p shells aren't projected on, so their neighbours' counts and shares take in part of that weight.", "The d shell of Eu is wide enough to take in part of the neighbours' states, so its weight in the filled states and at the Fermi level can be too high.", "These states are calculated without spin–orbit coupling, which would split Eu 4f.", "The remaining notes are on the crystal's structure and ground state.", "r²SCAN can make the volume of a compound of divalent Eu 5% too small. It also binds trivalent Eu too weakly, by about 0.6 eV for each Eu atom beyond its usual error, in our test against measurement.", "r²SCAN can choose the wrong magnetic order in a metal."], "caution": "The crystal's structure or ground state is in some doubt; see the notes after the results.", "values": {"filled_shells": {"Eu 5d": {"electrons_per_atom": 1.4, "centre_eV": -2.89, "lower_mark_eV": -7.7, "upper_mark_eV": -1.3}, "Eu 4f": {"electrons_per_atom": 6.3, "centre_eV": -1.19, "lower_mark_eV": -2.0, "upper_mark_eV": -0.6}, "O 2p": {"electrons_per_atom": 4.8, "centre_eV": -2.57, "lower_mark_eV": -3.5, "upper_mark_eV": -1.1}, "S 3p": {"electrons_per_atom": 4.6, "centre_eV": -1.68, "lower_mark_eV": -3.1, "upper_mark_eV": -0.7}}, "states_at_the_fermi_level_per_eV_per_atom": 0.55, "mean_states_per_eV_per_atom_in_ranges_from_the_fermi_level": {"−1.5 to 0 eV": 1.76, "−0.3 to 0 eV": 0.35, "0 to 0.3 eV": 1.0, "0 to 1.5 eV": 0.27}, "shares_at_the_fermi_level_percent": {"Eu 4f": 76, "S 3p": 10, "O 2p": 10, "Eu 5d": 3, "the rest": 1}, "states_at_the_fermi_level_per_eV_per_atom_of_its_element": {"Eu 5d": 0.046, "Eu 4f": 1.03, "O 2p": 0.13, "S 3p": 0.27}}, "structure": {"cell": {"a": 3.886, "c": 6.721}, "sites": [["Eu", "2d", "1/3", "2/3", 0.2817], ["O", "2d", "1/3", "2/3", 0.6293], ["S", "1a", 0, 0, 0]], "relaxed_in": "r²SCAN", "starting_structure": "a calculated one from the Materials Project"}, "ground_state": {"method": "r²SCAN", "program": "our DFT code", "energy_above_hull_meV_per_atom": 0, "magnetic_order": "ferromagnetic"}, "notes_on_the_results": {"notes": ["Within 1.5 eV of the Fermi level the density of states, per eV and atom and averaged over about 0.1 eV, is highest (3.35) at −0.85 eV. It stays above half of that from −1.03 to −0.68 eV. Within 1.5 eV of the Fermi level it is lowest (0.000) at the upper end of that range.", "The remaining notes are on the crystal's structure and ground state.", "Its Eu has a moment of about 6 μB, which marks it as trivalent, or nearly so. The real trivalent ion has no moment in its ground state, since its orbital moment, which is left out here, cancels its spin. r²SCAN also puts its one empty majority-spin 4f level at or just above the Fermi level, which closes any real gap or makes it far too narrow.", "r²SCAN puts europium's filled 4f states too high, which often closes a gap, and then makes its magnetic order unreliable. In that functional the crystal's electrons nearly fill whole bands, so the real one may well be a semiconductor."]}, "run_times": {"this_property": ["Our DFT code, r²SCAN single point with density of states (5 atoms, 726 k-points, 4,000-point k-mesh for the density of states, spin-polarised): 29 s on 16 vCPUs (AMD EPYC)."]}}